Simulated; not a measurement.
{"formula": "Ba2CuZnO2Se2", "space_group": "P3m1", "property": "band gap", "method": {"name": "HSE06, without phonons or spin–orbit coupling", "program": "dft", "known_error": "In our tests on nine magnetic oxides of copper, HSE06's gap was always wider than the measured one, by 1.4 eV on average."}, "notes": ["The least direct gap is taken within one spin.", "The remaining notes are on the crystal's structure and ground state.", "r²SCAN binds monovalent Cu in oxides too weakly against divalent Cu and the metal, by about 0.1 eV for each Cu atom in our test against measurement. So it makes Cu₂O unstable against CuO and Cu, though the real one is stable.", "r²SCAN can give a metal moments that are too large, or that the real one lacks, and can choose the wrong order."], "caution": "The crystal's structure or ground state is in some doubt; see the notes after the results.", "values": {"band_gap_eV": 0.48, "gap_type": "indirect", "valence_top_at": "Γ", "conduction_bottom_at": "H", "least_direct_gap_eV": 1.49, "least_direct_gap_at": "A", "sizes_of_the_largest_moments_within_atomic_spheres_μB": {"Cu": 0.59, "O": 0.17}}, "structure": {"cell": {"a": 4.144, "c": 12.149}, "sites": [["Ba", "1a", 0, 0, 0], ["Ba", "1b", "1/3", "2/3", 0.4928], ["Cu", "1c", "2/3", "1/3", 0.2219], ["Zn", "1c", "2/3", "1/3", 0.7163], ["O", "1c", "2/3", "1/3", 0.0667], ["O", "1c", "2/3", "1/3", 0.5608], ["Se", "1a", 0, 0, 0.2803], ["Se", "1b", "1/3", "2/3", 0.788]], "relaxed_in": "r²SCAN", "starting_structure": "a calculated one from the Open Quantum Materials Database"}, "ground_state": {"method": "r²SCAN", "program": "dft", "energy_above_hull_meV_per_atom": 95, "band_gap_eV": 0.0, "magnetic_order": "ferromagnetic", "kind_of_order_is_decided_in_this_method": false}, "notes_on_the_results": {"notes": ["Both edges belong to the minority spin.", "The remaining notes are on the crystal's structure and ground state.", "The magnetic order is undecided, since the lowest states are too close to rank with confidence."]}, "run_times": {"this_property": ["HSE06 single point with band energies, 2 runs (8 atoms, 144 k-points, spin-polarised): 1.7 min (bands at 5 k-points) and 1.8 min (bands at 3 k-points) on 16 vCPUs.", "PBEsol+U single point (8 atoms, 36 k-points, spin-polarised): 9 s on 4 vCPUs (AMD EPYC).", "HSE06 single point (8 atoms, 144 k-points, spin-polarised): 50 s on 16 vCPUs (AMD EPYC).", "Together these used 69 vCPU-minutes."]}}